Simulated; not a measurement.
{"formula": "Zr3Cu4Si2", "space_group": "P-62m", "property": "Raman spectrum", "method": {"name": "harmonic modes at Γ, from force constants by perturbation theory in r²SCAN", "program": "The DFT code, with our own scripts for the modes and their symmetries", "known_error": "In our tests on 8 metals, half of 23 measured Raman lines were met within 2.1%, but three were 13 to 15% off."}, "notes": ["Only a few kinds of bond are examined in naming a mode's motion, so it may also stretch others.", "The lines' areas aren't calculated.", "The k-points can move a metal's low modes far: in our tests a denser mesh raised one by half in one metal, and made a large imaginary one real in another."], "caution": "Some of these results are doubtful; see the notes after them.", "structure": {"cell": {"a": 6.332, "c": 3.987}, "sites": [["Zr", "3f", 0.4101, 0, 0], ["Cu", "1a", 0, 0, 0], ["Cu", "3g", 0.7539, 0, 0.5], ["Si", "2d", "1/3", "2/3", 0.5]], "relaxed_in": "r²SCAN", "starting_structure": "a measured one from the Crystallography Open Database"}, "values": {"lines_allowed_by_symmetry": 10, "strongest_line_cm-1": null, "strongest_line_percent_of_area": null, "strongest_line_efficiency_1e-9_per_cm_per_sr": null, "total_efficiency_1e-9_per_cm_per_sr": null, "lines": [{"frequency_cm-1": 142, "symmetry": "E″", "kinetic_energy_and_motion": "Cu 97%"}, {"frequency_cm-1": 143, "symmetry": "E′", "kinetic_energy_and_motion": "Cu 60%, Zr 35%"}, {"frequency_cm-1": 153, "symmetry": "E′", "kinetic_energy_and_motion": "Cu 54%, Zr 36%"}, {"frequency_cm-1": 155, "symmetry": "A1′", "kinetic_energy_and_motion": "Zr 86%"}, {"frequency_cm-1": 173, "symmetry": "E′", "kinetic_energy_and_motion": "Cu 67%, Zr 32%"}, {"frequency_cm-1": 181, "symmetry": "E″", "kinetic_energy_and_motion": "Zr 97%"}, {"frequency_cm-1": 194, "symmetry": "A1′", "kinetic_energy_and_motion": "Cu 86%"}, {"frequency_cm-1": 225, "symmetry": "E′", "kinetic_energy_and_motion": "Cu 63%, Zr 37%"}, {"frequency_cm-1": 322, "symmetry": "E′", "kinetic_energy_and_motion": "Si 85%; stretches Cu–Si"}, {"frequency_cm-1": 334, "symmetry": "E′", "kinetic_energy_and_motion": "Si 90%; stretches Cu–Si"}], "optical_modes_by_where_symmetry_allows_them": {"Raman": "2A1′ + 2E″", "infrared": "3A2″", "Raman and infrared": "6E′", "neither Raman nor infrared": "A1″ + 2A2′"}}, "ground_state": {"method": "r²SCAN", "program": "dft", "energy_above_hull_meV_per_atom": 0, "magnetic_order": "none"}, "notes_on_the_results": {"notes": ["In r²SCAN the crystal has no gap, so any laser would be in resonance.", "A separate calculation of its harmonic spectrum, by frozen waves, found no imaginary mode at its own wavevectors."]}, "run_times": {"this_property": ["r²SCAN DFPT Γ-point phonons with their ground state (9 atoms, 832 k-points): 13 min on 16 vCPUs (AMD EPYC)."]}}